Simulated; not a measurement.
{"fragment": "CH3CH2CH2CH", "formula": "C4H8", "face": "Co(0001)", "about": "Part of a network of reactions for the thermal atomic layer deposition of Co on itself. The slab was cut from the crystal at rev-vdW-DF2's lattice (a = 2.478, c = 4.003 Å), and is 6.0 Å thick, with its lowest 50% of atoms held. It's a magnet in rev-vdW-DF2, with up to 1.7 μB on an atom, and the learned potentials that proposed its structures take no spin. In rev-vdW-DF2's tests of this slab with Cl, CO and an adatom, a finer k-mesh than the energies' moved an energy of adsorption by up to 0.02 eV (1.2%), a wider cell (where the site was the same) by 0.01 eV (0.7%), and more held layers by 0.02 eV (0.9%), where the percentages are of those energies' mean size. r²SCAN+rVV10 makes the clean slab a stronger magnet than rev-vdW-DF2 does (1.80 μB an atom against 1.67), and can stand apart on it: counted from CH₄ and H₂, it puts a C atom 0.67 eV higher, against at most 0.13 on the pure metals without spin.", "method": "Plane-wave PAW DFT. rev-vdW-DF2 made the structures and vibrations, from starts that learned potentials proposed, and r²SCAN+rVV10, optB88-vdW and RPBE are single points on those structures. optB88-vdW is close kin to rev-vdW-DF2, so their agreement shows little, and RPBE has no dispersion, so it binds large fragments too weakly. A star marks what is adsorbed. Each fragment is alone in its cell on a clean face, where a film that grows is crowded and rough. Energies are electronic, with no zero-point energy unless they say so. The slab is Co64, with its lowest 32 atoms held, in a cell of 0.85 nm² by 25 Å, with a dipole correction. Its k-mesh is 2×2 shifted for structures and 3×3 shifted for energies, which are extrapolated from a Gaussian smearing of 0.2 eV. Each energy had a search for lower electronic states. rev-vdW-DF2's also tested for a magnet, and the other methods have spin only where it found one. Free molecules and solids were relaxed in rev-vdW-DF2 too, in cells and meshes of their own, and each method has one cutoff for them and the slab. Atoms count as bonded within 1.22 times the sum of their covalent radii plus 0.1 Å, and hollows of different stacking aren't told apart. Wavenumbers are with the slab held still, so by the reduced mass the stretch of a bond to one of its atoms is too low, by up to about half where that atom is much the lighter.", "search": "The learned potential PET-MAD relaxed 112 starts, which were made by docking it at random sites. It then tried 64 changes to the lowest. Another learned potential relaxed 144 more starts. DFT relaxed 5 of the proposed structures.", "known_errors": ["Against 9 binding energies of H, O and small molecules on Ru, Rh and Ir, derived from measurements, the mean absolute error was 0.33 eV (29% of the mean size) in rev-vdW-DF2, 0.49 (43%) in r²SCAN+rVV10, 0.33 (29%) in optB88-vdW and 0.29 (25%) in RPBE. In rev-vdW-DF2, all of them were too strong. RPBE's error is mostly that of NH₃ and two alkanes, which it binds too weakly or not at all. In rev-vdW-DF2, 7 differences between them of over 0.2 eV (0.61 on average) were 25% off, and 100% had the right sign. So rev-vdW-DF2 missed our pass mark (0.2 eV and 25%, with differences under 50% off and 85% right in sign). Trends between faces are barely tested. No measured case had a halogen, a precursor or a large ligand, or was on Mo or a compound.", "A random 75 early fragments were searched again, about three times as hard and from another seed. In rev-vdW-DF2 that found a state over 0.1 eV lower (3% of a mean formation energy) in 6 of them, by at most 0.8 eV. The larger ones among them had had about 50 to 65 starts on PET-MAD, where later ones have 112."], "first_starts_that_became_something_else_on_PET-MAD": {"CH3CH2CH2C* + H*": 25, "cyclo[CH(CH3)CH2CH2]*": 1, "CH3CH2CHCH* + H*": 1}, "formation_energy_eV": {"reaction": "4 CH4(g) → CH3CH2CH2CH* + 4 H2(g)", "rev-vdW-DF2": 2.46, "r²SCAN+rVV10": 2.92, "optB88-vdW": 2.49, "RPBE": 3.88, "range": "1.42 eV, 48% of their mean size (0.46 eV without RPBE)", "signs": "agree"}, "in_rev-vdW-DF2": {"bonded": "C to 3 Co; H to 1 Co", "bonds_to_the_slab_Å": {"C1–Co(s)": [1.95, 1.95, 1.99], "H2–Co(s)": [1.66]}, "own_bonds_Å": {"C1–H2": 1.2, "C1–C3": 1.52, "C3–C6": 1.54, "C6–C9": 1.53}, "bader_charge_e": -0.41, "bader_charges_e": {"C1": -0.48, "C3": 0.06, "C6": 0.05, "C9": 0.02}, "work_function_eV": {"clean": 5.21, "with_it": 4.56}, "d_band_centre_of_the_bonded_atoms_when_clean_eV": -1.39, "moment_of_the_cell_μB": {"clean": 106.89, "with_it": 105.38}, "largest_move_of_a_slab_atom_Å": 0.07, "wavenumbers_cm-1": "47 62 93 138 173 236 299 347 398 487 584 748 831 856 964 1037 1047 1056 1191 1225 1276 1320 1364 1409 1423 1441 1444 1509 1997 2888 2910 2919 2952 2955 2978 3006", "poses_and_their_eV_above_it_on_the_structures_mesh": [["C to 3 Co; H to 1 Co", 0.0], ["C to 3 Co; H to 1 Co", 0.03], ["C to 3 Co; H to 1 Co; C to 1 Co", 0.1]], "structure_Å": "C1 0.00 0.00 1.38; H2 0.00 1.17 1.66; C3 0.02 -0.61 2.77; H4 -0.22 -1.68 2.70; H5 -0.78 -0.14 3.37; C6 1.36 -0.44 3.51; H7 2.14 -0.97 2.93; H8 1.27 -0.96 4.47; C9 1.78 1.01 3.74; H10 2.00 1.53 2.79; H11 2.69 1.06 4.36; H12 0.99 1.58 4.25; Co(s) -1.26 -0.71 0.07; Co(s) 1.24 -0.71 0.05; Co(s) -0.01 1.46 0.03"}, "run_times": ["a search for a fragment's poses with the learned potential PET-MAD (76 atoms): 525 s on 16 vCPUs (AMD EPYC).", "relaxations with a learned potential, and not DFT (76 atoms): 27 s on one shared H100.", "rev-vdW-DF2 relaxation of a slab, 6 runs (64 to 76 atoms): 82 to 707 s each on 16 vCPUs (AMD EPYC, Intel Xeon).", "rev-vdW-DF2 single point on a slab, with a search for lower electronic states, 3 runs (64 to 76 atoms): 125 to 431 s each on 16 vCPUs (AMD EPYC, Intel Xeon).", "r²SCAN+rVV10 single point on a slab, with a search for lower electronic states, 2 runs (64 to 76 atoms): 301 to 918 s each on 16 vCPUs (AMD EPYC, Intel Xeon).", "optB88-vdW single point on a slab, with a search for lower electronic states, 2 runs (64 to 76 atoms): 136 to 398 s each on 16 vCPUs (AMD EPYC, Intel Xeon).", "RPBE single point on a slab, with a search for lower electronic states, 2 runs (64 to 76 atoms): 103 to 216 s each on 16 vCPUs (AMD EPYC, Intel Xeon).", "rev-vdW-DF2 force constants of an adsorbate by finite differences in the DFT code, 2 runs (76 atoms): 1,512 to 2,585 s each on 16 vCPUs (Intel Xeon)."]}